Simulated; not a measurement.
{"formula": "Sr2AlGeP", "space_group": "P2_1/m", "property": "point defect", "of": {"defect": "Gd on Sr's site", "site": ["Sr", "2e", 0.2295, 0.25, 0.9625]}, "method": {"name": "r²SCAN+rVV10 supercell at one k-point, searched from several starting structures in PBEsol, corrected for its size, and set against HSE06's band edges, with the 4f electrons of Gd held in the core, as many as Gd³⁺ has, but put in the valence for a final correction to the energy", "program": "VASP 6.6.1, with our DFT code for the band edges and the permittivity, and pydefect 0.10.1 for the correction", "known_error": "This sort of defect wasn't checked systematically, but donors' levels deeper than 0.1 eV were 0.4 eV from measured ones on average, and anion vacancies' 0.6 eV; any level at which the 4f shell of Gd gains or loses an electron is missing, and so is any charge that needs one; formation energies were 0.5 eV off for Schottky and Frenkel pairs, nearly all in halides, and a like calculation of neutral oxygen vacancies was 0.8 eV off. The correction for Gd's 4f electrons hasn't been checked against measurement."}, "notes": ["Charges from +1 to −1 were calculated, in a supercell of 50 atoms whose images lie 10.9 Å apart. There, at one mean-value k-point, away from Γ, VASP relaxed eleven defect structures with PBEsol, and then, with r²SCAN+rVV10, the best at each charge that the defect held. A relaxation stops, often at its first step in the second functional, once it is predicted to gain under 4 meV more in the first or 8 meV in the second, and that gain is counted. One that runs out of steps may have up to 50 meV left. The size correction (after Kumagai and Oba) uses a static permittivity of 17 to 22 by axis. Of two sites it is on the one that is lowest at a charge of +1, by 0.19 eV in PBEsol. Its other charges were started only there, and on another site its levels may differ.", "Only the nearest neighbours are listed, so longer bonds may be left out."], "caution": "Some of these results are doubtful; see the notes after them.", "values": {"host_band_gap_eV": 0.68, "stable_charges": [1, 0], "further_charges_may_be_stable": true, "transition_levels": [{"charges": "+1/0", "above_valence_band_eV": 0.67, "below_conduction_band_eV": 0.02, "kind": "shallow donor"}], "formation_energy_with_fermi_level_at_valence_band_top_eV": {"+1": 0.22, "0": 0.89}, "formation_energy_with_fermi_level_in_mid_gap_eV": 0.57, "growth_for_these_energies": {"favours_the_defect": "most", "chemical_potentials_from_elements_at_0_K_eV": {"Gd": -1.59, "Sr": -0.85}, "in_equilibrium_with": ["the phases into which the crystal would decompose, in its place", "solid Sr₃AlP₃ (structure by analogy)", "solid SrGe from the Materials Project", "solid SrAlGe (structure by analogy)", "solid GdP from the Materials Project"]}}, "structure": {"cell": {"a": 7.521, "b": 4.246, "c": 9.296, "beta": 107.16}, "sites": [["Sr", "2e", 0.176, 0.25, 0.4004], ["Sr", "2e", 0.2295, 0.25, 0.9625], ["Al", "2e", 0.5078, 0.25, 0.7311], ["Ge", "2e", 0.6812, 0.25, 0.3031], ["P", "2e", 0.8235, 0.25, 0.8238]], "relaxed_in": "r²SCAN+rVV10", "starting_structure": "a calculated one from the Alexandria database"}, "ground_state": {"method": "r²SCAN+rVV10", "program": "our DFT code", "energy_above_hull_meV_per_atom": 47, "magnetic_order": "none"}, "notes_on_the_results": {"notes": ["Aligned by the mean electrostatic potential, HSE06's valence-band top lies 0.20 eV below r²SCAN+rVV10's, and its conduction-band bottom 0.09 eV above r²SCAN+rVV10's, whose gap is 0.40 eV with the supercell's settings. Unless it is said below, a deep level stays put while those edges move, so its depth changes by that edge's shift.", "The level (+1/0) is shallow: no deeper state of its electron was found by a search that began in PBEsol, and a hydrogen-like model with a calculated band mass of 0.44 free-electron masses binds it by roughly 0.016 eV.", "At a charge of +1, it has 3 P at 2.72 to 2.80 Å, 2 Ge at 3.40 Å and 1 Al at 3.42 Å, where Sr had 3 P at 2.94 to 3.01 Å, 1 Al at 3.42 Å and 2 Ge at 3.47 Å.", "These energies put the crystal 47 meV per atom above its competing phases of other formulas, so it is taken as level with them, which narrows the chemical potentials' range or fixes them.", "The 4f electrons of Gd are held in the core, so any band edge, level or trapping that they would bring is left out. But the competing phases have those electrons in the valence. So VASP repeated the finished supercell that way at a charge of +1, with the atoms held and seven more unpaired electrons, and likewise the ferromagnetic metal. That moved the formation energy by +0.15 eV at +1, which the energies here include. The change at +1 is taken to hold at a charge of 0 too, where Gd's own state is much the same. At a charge of −1 the extra electrons spread widely from each of the search's usual starting structures that settled in PBEsol, whose conduction band lies too low. So four distorted starting structures were relaxed again at a k-point where that band lies 0.36 eV higher. None gave a settled structure with those electrons localised in the gap. A DX centre isn't ruled out.", "The remaining notes are on the crystal's structure and ground state.", "In r²SCAN+rVV10, a gap as narrow as this crystal's is often half the real one, or less."]}, "run_times": {"this_property": ["Our DFT code, r²SCAN single point, 2 runs (10 atoms): 9 s (36 k-points) and 24 s (144 k-points) on 4 vCPUs (AMD EPYC).", "Our DFT code, r²SCAN single point with band energies (10 atoms, 84 k-points, bands at 142 k-points): 16 s on 16 vCPUs (AMD EPYC).", "Our DFT code, r²SCAN single point with band energies, 3 runs (10 atoms, 84 k-points): from 18 s to 19 s (both of those: bands at 30 k-points) on 4 vCPUs (AMD EPYC), summing to 55 s.", "Our DFT code, HSE06 single point with band energies (10 atoms, 48 k-points, bands at 4 k-points): 1.9 min on 16 vCPUs (Intel Xeon).", "Our DFT code, r²SCAN single point with band energies (10 atoms, 72 k-points, bands at 4 k-points): 12 s on 4 vCPUs (Intel Xeon).", "Our DFT code, r²SCAN DFPT Γ-point phonons, permittivity and Born charges with their ground state (10 atoms, 84 k-points, 360-point k-mesh for the density and further k-points of its own for the field's response): 4.4 min on 16 vCPUs (Intel Xeon).", "pydefect, finite-size charge corrections, 11 runs: 2 to 4 s each on 4 vCPUs, summing to 28 s.", "Its runs, timed or not, include those on the perfect crystal, and any on an element, but not those behind its hull of competing phases."]}}